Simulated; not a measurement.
{"material": "amorphous Pr₀.₈Zr₀.₂O₁.₆ on 4H-SiC", "family": "amorphous insulators on GaN and silicon carbide", "design": {"channel": "4H-SiC", "host": "Pr", "guest": "Zr", "share": 0.2, "nitrogen": 0}, "what": "one periodic stack of partly crystallised Pr₀.₈Zr₀.₂O₁.₆ and 4H-SiC(0001), with two interfaces", "formula": "Pr28Zr7C120H24O68Si120", "method": "Quenched from the melt with the learned potential PET-MAD, and partly relaxed in r²SCAN (our DFT code) with the channel's inner planes held. The barriers use this stack's line-up, HSE06 edges for the channel, and dielectric-dependent PBE0 edges for the vibrating glass. The channel is two mirrored halves, whose backs are capped with hydrogen and face each other across a gap.", "check_against_measurements": {"summary": "Barriers for holes were compared with 18 photoemission values from three groups, mostly of simple oxides on GaN. A change of insulator within one group's values was 0.63 eV off, against 1.03 eV for predicting no change, but among the metal oxides alone it was hardly better than predicting no change. Barriers for electrons failed the same check (1.6 eV off, no better than no change), and oxynitrides, the interface's own dipole and the other properties are unchecked.", "properties": {"barrier for holes": {"bar": "missed, with an error in a change of 0.63 eV, where 0.5 was allowed and predicting no change gives 1.03", "least_change_taken_as_resolved": "0.65 eV"}}, "failed": {"barrier for electrons": "an error in a change of 1.63 eV, against a bar of 0.50 and 1.60 for predicting no change"}}, "known_limit": "Against 12 measured cases on GaN and SiC, ten of this method's conduction edges were within about 0.8 eV, as often high as low. MgO's was about 3 eV too low, and that of an oxide of Al and Ti 1.5 eV too high. So a change in the barrier for electrons between insulators was no better than predicting none. Where our DFT code holds a lanthanide's 4f shell in the core, it uses pslibrary's PAW files with an added f projector. That projector was set by agreement with VASP, so a repeat in VASP isn't wholly independent.", "caveats": ["The learned potential treated Pr as La. DFT has Pr with its 4f shell in the core, so the edges leave out any 4f levels.", "By our own rule, a cell is partly crystallised if its cations' strongest Bragg peak is over half a perfect crystal's. Glassy ones have 0.15 to 0.4 of it, and some lie between.", "The hybrid's gaps of these glasses can miss those of real films by about 2 eV either way. Silica's is 9.9 eV against a measured 8.9 (Afanas'ev and Stesmans, 2000), and MgO's barriers on GaN are 2.3 eV for holes and 0.1 for electrons, against a measured 1.2 and 2.8 (Supardan and colleagues, 2019)."], "caution": "Some of these results are doubtful; see the notes after them.", "quench_ps": 13.8, "partly_crystallised": true, "strongest_bragg_peak_of_the_cations": 0.515, "barriers_ev": {"electrons": -0.202, "holes": 2.239}, "r2scan_gap_at_one_k_point_ev": 0.89, "largest_force_left_ev_angstrom": 0.174, "structure_from_learned_potential": {"lattice_angstrom": [[9.228, 5.328, 0.0], [-9.228, 5.328, 0.0], [0.0, 0.0, 46.409]], "sites_fractional": [["Si", 0.9946, 0.4985, 0.5902], ["Si", 0.1656, 0.8294, 0.5923], ["Si", 0.9963, 0.9981, 0.5924], ["Si", 0.1661, 0.3354, 0.5924], ["Si", 0.3391, 0.6691, 0.5906], ["Si", 0.3303, 0.1657, 0.5912], ["Si", 0.5045, 0.5033, 0.5904], ["Si", 0.6685, 0.8389, 0.5896], ["Si", 0.4991, 0.0017, 0.5916], ["Si", 0.6619, 0.3337, 0.5895], ["Si", 0.8339, 0.667, 0.5858], ["Si", 0.8327, 0.1707, 0.5909], ["C", 0.1671, 0.665, 0.5776], ["C", 0.331, 0.9985, 0.5778], ["C", 0.1634, 0.1665, 0.5782], ["C", 0.3347, 0.5001, 0.5775], ["C", 0.5011, 0.8367, 0.5766], ["C", 0.496, 0.3332, 0.5764], ["C", 0.6677, 0.6707, 0.576], ["C", 0.8348, 0.0037, 0.5769], ["C", 0.6647, 0.1674, 0.5769], ["C", 0.8303, 0.4989, 0.5755], ["C", 0.0027, 0.8353, 0.5771], ["C", 0.0007, 0.3351, 0.5771], ["Si", 0.167, 0.6665, 0.5368], ["Si", 0.3329, 0.9996, 0.5369], ["Si", 0.1657, 0.1667, 0.5371], ["Si", 0.333, 0.4995, 0.5367], ["Si", 0.5001, 0.8342, 0.5363], ["Si", 0.4986, 0.3328, 0.5362], ["Si", 0.6668, 0.6672, 0.5356], ["Si", 0.834, 0.0011, 0.5365], ["Si", 0.666, 0.1663, 0.5365], ["Si", 0.8329, 0.4997, 0.5354], ["Si", 0.0009, 0.8341, 0.5363], ["Si", 0.0005, 0.3335, 0.5366], ["C", 0.1667, 0.5, 0.5228], ["C", 0.3333, 0.8333, 0.5228], ["C", 0.1667, 1.0, 0.5228], ["C", 0.3333, 0.3333, 0.5228], ["C", 0.5, 0.6667, 0.5228], ["C", 0.5, 0.1667, 0.5228], ["C", 0.6667, 0.5, 0.5228], ["C", 0.8333, 0.8333, 0.5228], ["C", 0.6667, 1.0, 0.5228], ["C", 0.8333, 0.3333, 0.5228], ["C", 0.0, 0.6667, 0.5228], ["C", 0.0, 0.1667, 0.5228], ["Si", 0.1667, 0.5, 0.482], ["Si", 0.3333, 0.8333, 0.482], ["Si", 0.1667, 1.0, 0.482], ["Si", 0.3333, 0.3333, 0.482], ["Si", 0.5, 0.6667, 0.482], ["Si", 0.5, 0.1667, 0.482], ["Si", 0.6667, 0.5, 0.482], ["Si", 0.8333, 0.8333, 0.482], ["Si", 0.6667, 1.0, 0.482], ["Si", 0.8333, 0.3333, 0.482], ["Si", 0.0, 0.6667, 0.482], ["Si", 0.0, 0.1667, 0.482], ["C", 0.1667, 0.6667, 0.4684], ["C", 0.3333, 0.0, 0.4684], ["C", 0.1667, 0.1667, 0.4684], ["C", 0.3333, 0.5, 0.4684], ["C", 0.5, 0.8333, 0.4684], ["C", 0.5, 0.3333, 0.4684], ["C", 0.6667, 0.6667, 0.4684], ["C", 0.8333, 0.0, 0.4684], ["C", 0.6667, 0.1667, 0.4684], ["C", 0.8333, 0.5, 0.4684], ["C", 0.0, 0.8333, 0.4684], ["C", 0.0, 0.3333, 0.4684], ["Si", 0.1667, 0.6667, 0.4277], ["Si", 0.3333, 0.0, 0.4277], ["Si", 0.1667, 0.1667, 0.4277], ["Si", 0.3333, 0.5, 0.4277], ["Si", 0.5, 0.8333, 0.4277], ["Si", 0.5, 0.3333, 0.4277], ["Si", 0.6667, 0.6667, 0.4277], ["Si", 0.8333, 0.0, 0.4277], ["Si", 0.6667, 0.1667, 0.4277], ["Si", 0.8333, 0.5, 0.4277], ["Si", 0.0, 0.8333, 0.4277], ["Si", 0.0, 0.3333, 0.4277], ["C", 1.0, 0.5, 0.4143], ["C", 0.1667, 0.8333, 0.4143], ["C", 0.0, 0.0, 0.4143], ["C", 0.1667, 0.3333, 0.4143], ["C", 0.3333, 0.6667, 0.4143], ["C", 0.3333, 0.1667, 0.4143], ["C", 0.5, 0.5, 0.4143], ["C", 0.6667, 0.8333, 0.4143], ["C", 0.5, 1.0, 0.4143], ["C", 0.6667, 0.3333, 0.4143], ["C", 0.8333, 0.6667, 0.4143], ["C", 0.8333, 0.1667, 0.4143], ["Si", 1.0, 0.5, 0.3735], ["Si", 0.1667, 0.8333, 0.3735], ["Si", 0.0, 0.0, 0.3735], ["Si", 0.1667, 0.3333, 0.3735], ["Si", 0.3333, 0.6667, 0.3735], ["Si", 0.3333, 0.1667, 0.3735], ["Si", 0.5, 0.5, 0.3735], ["Si", 0.6667, 0.8333, 0.3735], ["Si", 0.5, 1.0, 0.3735], ["Si", 0.6667, 0.3333, 0.3735], ["Si", 0.8333, 0.6667, 0.3735], ["Si", 0.8333, 0.1667, 0.3735], ["C", 0.1667, 0.6667, 0.3599], ["C", 0.3333, 0.0, 0.3599], ["C", 0.1667, 0.1667, 0.3599], ["C", 0.3333, 0.5, 0.3599], ["C", 0.5, 0.8333, 0.3599], ["C", 0.5, 0.3333, 0.3599], ["C", 0.6667, 0.6667, 0.3599], ["C", 0.8333, 0.0, 0.3599], ["C", 0.6667, 0.1667, 0.3599], ["C", 0.8333, 0.5, 0.3599], ["C", 0.0, 0.8333, 0.3599], ["C", 0.0, 0.3333, 0.3599], ["H", 0.1667, 0.6667, 0.3368], ["H", 0.3333, 0.0, 0.3368], ["H", 0.1667, 0.1667, 0.3368], ["H", 0.3333, 0.5, 0.3368], ["H", 0.5, 0.8333, 0.3368], ["H", 0.5, 0.3333, 0.3368], ["H", 0.6667, 0.6667, 0.3368], ["H", 0.8333, 0.0, 0.3368], ["H", 0.6667, 0.1667, 0.3368], ["H", 0.8333, 0.5, 0.3368], ["H", 0.0, 0.8333, 0.3368], ["H", 0.0, 0.3333, 0.3368], ["Si", 0.9994, 0.4991, 0.9978], ["Si", 0.1696, 0.8357, 0.9982], ["Si", 0.0021, 0.9999, 0.001], ["Si", 0.164, 0.3323, 0.9992], ["Si", 0.3379, 0.6685, 0.9977], ["Si", 0.3331, 0.1746, 0.0002], ["Si", 0.5021, 0.5018, 0.0004], ["Si", 0.6727, 0.8325, 0.0011], ["Si", 0.5053, 0.0025, 0.9996], ["Si", 0.6677, 0.3376, 0.0003], ["Si", 0.8386, 0.6697, 0.0011], ["Si", 0.8338, 0.1669, 0.9997], ["C", 0.1689, 0.6678, 0.0112], ["C", 0.3357, 0.0034, 0.0117], ["C", 0.1657, 0.1683, 0.014], ["C", 0.333, 0.5004, 0.0124], ["C", 0.5028, 0.834, 0.0129], ["C", 0.501, 0.3357, 0.014], ["C", 0.6697, 0.6657, 0.0143], ["C", 0.8363, 0.0021, 0.0138], ["C", 0.6686, 0.1693, 0.0132], ["C", 0.8365, 0.5019, 0.0134], ["C", 0.0051, 0.8352, 0.0138], ["C", 0.9995, 0.3344, 0.0128], ["Si", 0.167, 0.6667, 0.0532], ["Si", 0.3335, 0.0004, 0.0536], ["Si", 0.1664, 0.1672, 0.0544], ["Si", 0.333, 0.5002, 0.0537], ["Si", 0.5, 0.8331, 0.0539], ["Si", 0.5001, 0.3338, 0.0545], ["Si", 0.667, 0.6661, 0.0546], ["Si", 0.8339, 0.0007, 0.0544], ["Si", 0.667, 0.167, 0.0541], ["Si", 0.8342, 0.5002, 0.0541], ["Si", 0.0013, 0.8336, 0.0544], ["Si", 0.9999, 0.3337, 0.0538], ["C", 0.1667, 0.5, 0.0677], ["C", 0.3333, 0.8333, 0.0677], ["C", 0.1667, 1.0, 0.0677], ["C", 0.3333, 0.3333, 0.0677], ["C", 0.5, 0.6667, 0.0677], ["C", 0.5, 0.1667, 0.0677], ["C", 0.6667, 0.5, 0.0677], ["C", 0.8333, 0.8333, 0.0677], ["C", 0.6667, 1.0, 0.0677], ["C", 0.8333, 0.3333, 0.0677], ["C", 0.0, 0.6667, 0.0677], ["C", 0.0, 0.1667, 0.0677], ["Si", 0.1667, 0.5, 0.1085], ["Si", 0.3333, 0.8333, 0.1085], ["Si", 0.1667, 1.0, 0.1085], ["Si", 0.3333, 0.3333, 0.1085], ["Si", 0.5, 0.6667, 0.1085], ["Si", 0.5, 0.1667, 0.1085], ["Si", 0.6667, 0.5, 0.1085], ["Si", 0.8333, 0.8333, 0.1085], ["Si", 0.6667, 1.0, 0.1085], ["Si", 0.8333, 0.3333, 0.1085], ["Si", 0.0, 0.6667, 0.1085], ["Si", 0.0, 0.1667, 0.1085], ["C", 0.1667, 0.6667, 0.1221], ["C", 0.3333, 0.0, 0.1221], ["C", 0.1667, 0.1667, 0.1221], ["C", 0.3333, 0.5, 0.1221], ["C", 0.5, 0.8333, 0.1221], ["C", 0.5, 0.3333, 0.1221], ["C", 0.6667, 0.6667, 0.1221], ["C", 0.8333, 0.0, 0.1221], ["C", 0.6667, 0.1667, 0.1221], ["C", 0.8333, 0.5, 0.1221], ["C", 0.0, 0.8333, 0.1221], ["C", 0.0, 0.3333, 0.1221], ["Si", 0.1667, 0.6667, 0.1628], ["Si", 0.3333, 0.0, 0.1628], ["Si", 0.1667, 0.1667, 0.1628], ["Si", 0.3333, 0.5, 0.1628], ["Si", 0.5, 0.8333, 0.1628], ["Si", 0.5, 0.3333, 0.1628], ["Si", 0.6667, 0.6667, 0.1628], ["Si", 0.8333, 0.0, 0.1628], ["Si", 0.6667, 0.1667, 0.1628], ["Si", 0.8333, 0.5, 0.1628], ["Si", 0.0, 0.8333, 0.1628], ["Si", 0.0, 0.3333, 0.1628], ["C", 1.0, 0.5, 0.1762], ["C", 0.1667, 0.8333, 0.1762], ["C", 0.0, 0.0, 0.1762], ["C", 0.1667, 0.3333, 0.1762], ["C", 0.3333, 0.6667, 0.1762], ["C", 0.3333, 0.1667, 0.1762], ["C", 0.5, 0.5, 0.1762], ["C", 0.6667, 0.8333, 0.1762], ["C", 0.5, 1.0, 0.1762], ["C", 0.6667, 0.3333, 0.1762], ["C", 0.8333, 0.6667, 0.1762], ["C", 0.8333, 0.1667, 0.1762], ["Si", 1.0, 0.5, 0.217], ["Si", 0.1667, 0.8333, 0.217], ["Si", 0.0, 0.0, 0.217], ["Si", 0.1667, 0.3333, 0.217], ["Si", 0.3333, 0.6667, 0.217], ["Si", 0.3333, 0.1667, 0.217], ["Si", 0.5, 0.5, 0.217], ["Si", 0.6667, 0.8333, 0.217], ["Si", 0.5, 1.0, 0.217], ["Si", 0.6667, 0.3333, 0.217], ["Si", 0.8333, 0.6667, 0.217], ["Si", 0.8333, 0.1667, 0.217], ["C", 0.1667, 0.6667, 0.2306], ["C", 0.3333, 0.0, 0.2306], ["C", 0.1667, 0.1667, 0.2306], ["C", 0.3333, 0.5, 0.2306], ["C", 0.5, 0.8333, 0.2306], ["C", 0.5, 0.3333, 0.2306], ["C", 0.6667, 0.6667, 0.2306], ["C", 0.8333, 0.0, 0.2306], ["C", 0.6667, 0.1667, 0.2306], ["C", 0.8333, 0.5, 0.2306], ["C", 0.0, 0.8333, 0.2306], ["C", 0.0, 0.3333, 0.2306], ["H", 0.1667, 0.6667, 0.2537], ["H", 0.3333, 0.0, 0.2537], ["H", 0.1667, 0.1667, 0.2537], ["H", 0.3333, 0.5, 0.2537], ["H", 0.5, 0.8333, 0.2537], ["H", 0.5, 0.3333, 0.2537], ["H", 0.6667, 0.6667, 0.2537], ["H", 0.8333, 0.0, 0.2537], ["H", 0.6667, 0.1667, 0.2537], ["H", 0.8333, 0.5, 0.2537], ["H", 0.0, 0.8333, 0.2537], ["H", 0.0, 0.3333, 0.2537], ["O", 0.3287, 0.3113, 0.8773], ["Pr", 0.7752, 0.7051, 0.6512], ["O", 0.9722, 0.6729, 0.8022], ["O", 0.4606, 0.7151, 0.8448], ["O", 0.5294, 0.5186, 0.625], ["O", 0.7067, 0.5696, 0.8731], ["Pr", 0.3871, 0.8769, 0.8584], ["Pr", 0.1563, 0.5841, 0.6556], ["O", 0.8345, 0.1811, 0.6255], ["O", 0.004, 0.9914, 0.9655], ["O", 0.6582, 0.3431, 0.6238], ["O", 0.4347, 0.232, 0.7807], ["O", 0.9743, 0.496, 0.6247], ["O", 0.1448, 0.0156, 0.9111], ["O", 0.3849, 0.4521, 0.8058], ["O", 0.9689, 0.6609, 0.9121], ["O", 0.6347, 0.8701, 0.7561], ["Pr", 0.1592, 0.0629, 0.8603], ["O", 0.6171, 0.501, 0.7497], ["Pr", 0.8558, 0.6186, 0.724], ["O", 0.1522, 0.3214, 0.9638], ["Pr", 0.8519, 0.2013, 0.8562], ["O", 0.0787, 0.208, 0.8433], ["O", 0.9798, 0.9792, 0.6271], ["O", 0.7695, 0.5188, 0.6807], ["O", 0.628, 0.0698, 0.8348], ["O", 0.6884, 0.8271, 0.9666], ["Pr", 0.681, 0.568, 0.9302], ["O", 0.8001, 0.3624, 0.8785], ["O", 0.5053, 0.5046, 0.9651], ["O", 0.9241, 0.8277, 0.6934], ["Zr", 0.5276, 0.125, 0.8035], ["Pr", 0.3827, 0.071, 0.934], ["O", 0.9973, 0.2865, 0.7702], ["O", 0.5524, 0.3038, 0.9144], ["Zr", 0.5666, 0.4586, 0.7924], ["O", 0.8876, 0.0115, 0.7929], ["Pr", 0.9498, 0.1316, 0.6626], ["O", 0.6672, 0.369, 0.8149], ["O", 0.6895, 0.0388, 0.6747], ["O", 0.6824, 0.6782, 0.804], ["Pr", 0.5362, 0.6668, 0.7233], ["Pr", 0.7934, 0.3163, 0.9302], ["O", 0.372, 0.4313, 0.7071], ["Pr", 0.5546, 0.3246, 0.866], ["Pr", 0.6874, 0.759, 0.8674], ["O", 0.1815, 0.6591, 0.871], ["Pr", 0.4112, 0.2464, 0.7285], ["O", 0.8545, 0.6826, 0.9656], ["O", 0.3276, 0.1941, 0.9653], ["O", 0.9927, 0.4913, 0.9621], ["O", 0.4756, 0.2154, 0.6817], ["Pr", 0.3318, 0.3876, 0.9289], ["O", 0.1591, 0.124, 0.6842], ["O", 0.5058, 0.6268, 0.9074], ["Pr", 0.2367, 0.4654, 0.8585], ["O", 0.3464, 0.6732, 0.9619], ["Zr", 0.912, 0.8318, 0.8022], ["O", 0.1318, 0.9829, 0.8027], ["O", 0.8314, 0.1629, 0.9639], ["Zr", 0.8056, 0.071, 0.7607], ["Zr", 0.9993, 0.8379, 0.9352], ["O", 0.7721, 0.0908, 0.9033], ["O", 0.6707, 0.8391, 0.6246], ["O", 0.1694, 0.3424, 0.6279], ["O", 0.6931, 0.1765, 0.7733], ["O", 0.9605, 0.8368, 0.7542], ["O", 0.0244, 0.5739, 0.745], ["Pr", 0.9053, 0.4284, 0.7885], ["O", 0.3271, 0.1634, 0.6262], ["O", 0.1199, 0.3882, 0.9051], ["O", 0.1571, 0.816, 0.6273], ["O", 0.3849, 0.8806, 0.9073], ["O", 0.5141, 0.005, 0.964], ["Pr", 0.7158, 0.2766, 0.663], ["O", 0.0355, 0.3729, 0.6841], ["Pr", 0.3709, 0.3574, 0.6582], ["Zr", 0.051, 0.0015, 0.7208], ["O", 0.3958, 0.9088, 0.7954], ["O", 0.3472, 0.8081, 0.6765], ["O", 0.3564, 0.6772, 0.6256], ["O", 0.4978, 0.9978, 0.6269], ["O", 0.2352, 0.9775, 0.726], ["Pr", 0.1412, 0.399, 0.7292], ["O", 0.9096, 0.085, 0.7232], ["O", 0.3403, 0.6137, 0.752], ["O", 0.186, 0.2005, 0.7445], ["O", 0.9224, 0.8444, 0.8464], ["Pr", 0.1725, 0.6334, 0.9263], ["O", 0.3878, 0.0978, 0.8422], ["O", 0.8293, 0.8375, 0.9137], ["O", 0.1685, 0.8404, 0.9616], ["Pr", 0.1617, 0.2125, 0.7937], ["Pr", 0.9758, 0.1321, 0.9308], ["Pr", 0.4784, 0.7304, 0.7937], ["O", 0.6694, 0.3492, 0.9653], ["Pr", 0.5752, 0.8607, 0.9319], ["O", 0.0043, 0.4283, 0.8322], ["Zr", 0.5362, 0.8624, 0.6557], ["Pr", 0.2796, 0.9887, 0.6644], ["O", 0.583, 0.714, 0.6759], ["Pr", 0.1802, 0.8263, 0.7674], ["Pr", 0.9448, 0.5984, 0.8592]]}, "structure_after_r2scan": {"lattice_angstrom": [[9.228, 5.328, 0.0], [-9.228, 5.328, 0.0], [0.0, 0.0, 46.409]], "sites_fractional": [["Si", 0.9973, 0.499, 0.5909], ["Si", 0.166, 0.8279, 0.5924], ["Si", 0.9944, 0.9961, 0.5928], ["Si", 0.1675, 0.3341, 0.5931], ["Si", 0.3376, 0.6675, 0.5904], ["Si", 0.3287, 0.1619, 0.592], ["Si", 0.5012, 0.4989, 0.591], ["Si", 0.669, 0.838, 0.5896], ["Si", 0.4981, 0.9999, 0.592], ["Si", 0.6601, 0.3314, 0.5904], ["Si", 0.8346, 0.6657, 0.5809], ["Si", 0.8329, 0.1691, 0.592], ["C", 0.1669, 0.6643, 0.5775], ["C", 0.3308, 0.9972, 0.5781], ["C", 0.1628, 0.1644, 0.579], ["C", 0.3343, 0.4989, 0.5777], ["C", 0.5012, 0.8353, 0.5769], ["C", 0.4947, 0.3305, 0.577], ["C", 0.6671, 0.6676, 0.5767], ["C", 0.8343, 0.0026, 0.5772], ["C", 0.665, 0.1664, 0.5778], ["C", 0.8307, 0.4968, 0.5761], ["C", 0.0019, 0.8338, 0.5773], ["C", 0.0011, 0.334, 0.578], ["Si", 0.1674, 0.6663, 0.5368], ["Si", 0.3333, 0.9993, 0.5371], ["Si", 0.1655, 0.1668, 0.5375], ["Si", 0.3326, 0.4987, 0.5369], ["Si", 0.5003, 0.8346, 0.5364], ["Si", 0.4977, 0.3316, 0.5366], ["Si", 0.6659, 0.6667, 0.5351], ["Si", 0.8339, 0.0017, 0.5367], ["Si", 0.6657, 0.1658, 0.5369], ["Si", 0.8329, 0.4985, 0.5351], ["Si", 0.0015, 0.8346, 0.5356], ["Si", 0.001, 0.3334, 0.5371], ["C", 0.1667, 0.5, 0.5228], ["C", 0.3333, 0.8333, 0.5228], ["C", 0.1667, 1.0, 0.5228], ["C", 0.3333, 0.3333, 0.5228], ["C", 0.5, 0.6667, 0.5228], ["C", 0.5, 0.1667, 0.5228], ["C", 0.6667, 0.5, 0.5228], ["C", 0.8333, 0.8333, 0.5228], ["C", 0.6667, 1.0, 0.5228], ["C", 0.8333, 0.3333, 0.5228], ["C", 0.0, 0.6667, 0.5228], ["C", 0.0, 0.1667, 0.5228], ["Si", 0.1667, 0.5, 0.482], ["Si", 0.3333, 0.8333, 0.482], ["Si", 0.1667, 1.0, 0.482], ["Si", 0.3333, 0.3333, 0.482], ["Si", 0.5, 0.6667, 0.482], ["Si", 0.5, 0.1667, 0.482], ["Si", 0.6667, 0.5, 0.482], ["Si", 0.8333, 0.8333, 0.482], ["Si", 0.6667, 1.0, 0.482], ["Si", 0.8333, 0.3333, 0.482], ["Si", 0.0, 0.6667, 0.482], ["Si", 0.0, 0.1667, 0.482], ["C", 0.1667, 0.6667, 0.4684], ["C", 0.3333, 0.0, 0.4684], ["C", 0.1667, 0.1667, 0.4684], ["C", 0.3333, 0.5, 0.4684], ["C", 0.5, 0.8333, 0.4684], ["C", 0.5, 0.3333, 0.4684], ["C", 0.6667, 0.6667, 0.4684], ["C", 0.8333, 0.0, 0.4684], ["C", 0.6667, 0.1667, 0.4684], ["C", 0.8333, 0.5, 0.4684], ["C", 0.0, 0.8333, 0.4684], ["C", 0.0, 0.3333, 0.4684], ["Si", 0.1667, 0.6667, 0.4277], ["Si", 0.3333, 0.0, 0.4277], ["Si", 0.1667, 0.1667, 0.4277], ["Si", 0.3333, 0.5, 0.4277], ["Si", 0.5, 0.8333, 0.4277], ["Si", 0.5, 0.3333, 0.4277], ["Si", 0.6667, 0.6667, 0.4277], ["Si", 0.8333, 0.0, 0.4277], ["Si", 0.6667, 0.1667, 0.4277], ["Si", 0.8333, 0.5, 0.4277], ["Si", 0.0, 0.8333, 0.4277], ["Si", 0.0, 0.3333, 0.4277], ["C", 1.0, 0.5, 0.4143], ["C", 0.1667, 0.8333, 0.4143], ["C", 0.0, 0.0, 0.4143], ["C", 0.1667, 0.3333, 0.4143], ["C", 0.3333, 0.6667, 0.4143], ["C", 0.3333, 0.1667, 0.4143], ["C", 0.5, 0.5, 0.4143], ["C", 0.6667, 0.8333, 0.4143], ["C", 0.5, 1.0, 0.4143], ["C", 0.6667, 0.3333, 0.4143], ["C", 0.8333, 0.6667, 0.4143], ["C", 0.8333, 0.1667, 0.4143], ["Si", 1.0, 0.5, 0.3735], ["Si", 0.1667, 0.8333, 0.3735], ["Si", 0.0, 0.0, 0.3735], ["Si", 0.1667, 0.3333, 0.3735], ["Si", 0.3333, 0.6667, 0.3735], ["Si", 0.3333, 0.1667, 0.3735], ["Si", 0.5, 0.5, 0.3735], ["Si", 0.6667, 0.8333, 0.3735], ["Si", 0.5, 1.0, 0.3735], ["Si", 0.6667, 0.3333, 0.3735], ["Si", 0.8333, 0.6667, 0.3735], ["Si", 0.8333, 0.1667, 0.3735], ["C", 0.1667, 0.6667, 0.3599], ["C", 0.3333, 0.0, 0.3599], ["C", 0.1667, 0.1667, 0.3599], ["C", 0.3333, 0.5, 0.3599], ["C", 0.5, 0.8333, 0.3599], ["C", 0.5, 0.3333, 0.3599], ["C", 0.6667, 0.6667, 0.3599], ["C", 0.8333, 0.0, 0.3599], ["C", 0.6667, 0.1667, 0.3599], ["C", 0.8333, 0.5, 0.3599], ["C", 0.0, 0.8333, 0.3599], ["C", 0.0, 0.3333, 0.3599], ["H", 0.1667, 0.6667, 0.3368], ["H", 0.3333, 0.0, 0.3368], ["H", 0.1667, 0.1667, 0.3368], ["H", 0.3333, 0.5, 0.3368], ["H", 0.5, 0.8333, 0.3368], ["H", 0.5, 0.3333, 0.3368], ["H", 0.6667, 0.6667, 0.3368], ["H", 0.8333, 0.0, 0.3368], ["H", 0.6667, 0.1667, 0.3368], ["H", 0.8333, 0.5, 0.3368], ["H", 0.0, 0.8333, 0.3368], ["H", 0.0, 0.3333, 0.3368], ["Si", 0.9964, 0.495, 0.9985], ["Si", 0.163, 0.8289, 0.9987], ["Si", 0.0004, 0.9969, 0.0011], ["Si", 0.1651, 0.3311, 0.999], ["Si", 0.3351, 0.6671, 0.9978], ["Si", 0.3326, 0.1708, 0.9997], ["Si", 0.5013, 0.5007, 0.9991], ["Si", 0.6723, 0.8351, 0.0013], ["Si", 0.5064, 0.0023, 0.9986], ["Si", 0.6679, 0.3381, 0.0005], ["Si", 0.8335, 0.6659, 0.0013], ["Si", 0.8362, 0.1662, 0.0011], ["C", 0.1664, 0.6645, 0.0117], ["C", 0.334, 0.9995, 0.011], ["C", 0.1657, 0.166, 0.0137], ["C", 0.3333, 0.4999, 0.012], ["C", 0.5012, 0.8337, 0.0126], ["C", 0.4999, 0.3344, 0.0136], ["C", 0.6668, 0.6653, 0.014], ["C", 0.8367, 0.0012, 0.0147], ["C", 0.6686, 0.1689, 0.013], ["C", 0.8351, 0.5007, 0.0139], ["C", 0.0012, 0.8317, 0.014], ["C", 0.0013, 0.3335, 0.0135], ["Si", 0.1664, 0.666, 0.0533], ["Si", 0.3334, 0.9996, 0.0533], ["Si", 0.1663, 0.1668, 0.0542], ["Si", 0.3332, 0.5, 0.0534], ["Si", 0.4997, 0.8332, 0.0537], ["Si", 0.4998, 0.3338, 0.0541], ["Si", 0.6662, 0.6658, 0.0543], ["Si", 0.8343, 0.0005, 0.0547], ["Si", 0.6668, 0.1669, 0.054], ["Si", 0.8339, 0.5, 0.0543], ["Si", 0.0004, 0.8329, 0.0544], ["Si", 0.0005, 0.3336, 0.054], ["C", 0.1667, 0.5, 0.0677], ["C", 0.3333, 0.8333, 0.0677], ["C", 0.1667, 1.0, 0.0677], ["C", 0.3333, 0.3333, 0.0677], ["C", 0.5, 0.6667, 0.0677], ["C", 0.5, 0.1667, 0.0677], ["C", 0.6667, 0.5, 0.0677], ["C", 0.8333, 0.8333, 0.0677], ["C", 0.6667, 1.0, 0.0677], ["C", 0.8333, 0.3333, 0.0677], ["C", 0.0, 0.6667, 0.0677], ["C", 0.0, 0.1667, 0.0677], ["Si", 0.1667, 0.5, 0.1085], ["Si", 0.3333, 0.8333, 0.1085], ["Si", 0.1667, 1.0, 0.1085], ["Si", 0.3333, 0.3333, 0.1085], ["Si", 0.5, 0.6667, 0.1085], ["Si", 0.5, 0.1667, 0.1085], ["Si", 0.6667, 0.5, 0.1085], ["Si", 0.8333, 0.8333, 0.1085], ["Si", 0.6667, 1.0, 0.1085], ["Si", 0.8333, 0.3333, 0.1085], ["Si", 0.0, 0.6667, 0.1085], ["Si", 0.0, 0.1667, 0.1085], ["C", 0.1667, 0.6667, 0.1221], ["C", 0.3333, 0.0, 0.1221], ["C", 0.1667, 0.1667, 0.1221], ["C", 0.3333, 0.5, 0.1221], ["C", 0.5, 0.8333, 0.1221], ["C", 0.5, 0.3333, 0.1221], ["C", 0.6667, 0.6667, 0.1221], ["C", 0.8333, 0.0, 0.1221], ["C", 0.6667, 0.1667, 0.1221], ["C", 0.8333, 0.5, 0.1221], ["C", 0.0, 0.8333, 0.1221], ["C", 0.0, 0.3333, 0.1221], ["Si", 0.1667, 0.6667, 0.1628], ["Si", 0.3333, 0.0, 0.1628], ["Si", 0.1667, 0.1667, 0.1628], ["Si", 0.3333, 0.5, 0.1628], ["Si", 0.5, 0.8333, 0.1628], ["Si", 0.5, 0.3333, 0.1628], ["Si", 0.6667, 0.6667, 0.1628], ["Si", 0.8333, 0.0, 0.1628], ["Si", 0.6667, 0.1667, 0.1628], ["Si", 0.8333, 0.5, 0.1628], ["Si", 0.0, 0.8333, 0.1628], ["Si", 0.0, 0.3333, 0.1628], ["C", 1.0, 0.5, 0.1762], ["C", 0.1667, 0.8333, 0.1762], ["C", 0.0, 0.0, 0.1762], ["C", 0.1667, 0.3333, 0.1762], ["C", 0.3333, 0.6667, 0.1762], ["C", 0.3333, 0.1667, 0.1762], ["C", 0.5, 0.5, 0.1762], ["C", 0.6667, 0.8333, 0.1762], ["C", 0.5, 1.0, 0.1762], ["C", 0.6667, 0.3333, 0.1762], ["C", 0.8333, 0.6667, 0.1762], ["C", 0.8333, 0.1667, 0.1762], ["Si", 1.0, 0.5, 0.217], ["Si", 0.1667, 0.8333, 0.217], ["Si", 0.0, 0.0, 0.217], ["Si", 0.1667, 0.3333, 0.217], ["Si", 0.3333, 0.6667, 0.217], ["Si", 0.3333, 0.1667, 0.217], ["Si", 0.5, 0.5, 0.217], ["Si", 0.6667, 0.8333, 0.217], ["Si", 0.5, 1.0, 0.217], ["Si", 0.6667, 0.3333, 0.217], ["Si", 0.8333, 0.6667, 0.217], ["Si", 0.8333, 0.1667, 0.217], ["C", 0.1667, 0.6667, 0.2306], ["C", 0.3333, 0.0, 0.2306], ["C", 0.1667, 0.1667, 0.2306], ["C", 0.3333, 0.5, 0.2306], ["C", 0.5, 0.8333, 0.2306], ["C", 0.5, 0.3333, 0.2306], ["C", 0.6667, 0.6667, 0.2306], ["C", 0.8333, 0.0, 0.2306], ["C", 0.6667, 0.1667, 0.2306], ["C", 0.8333, 0.5, 0.2306], ["C", 0.0, 0.8333, 0.2306], ["C", 0.0, 0.3333, 0.2306], ["H", 0.1667, 0.6667, 0.2537], ["H", 0.3333, 0.0, 0.2537], ["H", 0.1667, 0.1667, 0.2537], ["H", 0.3333, 0.5, 0.2537], ["H", 0.5, 0.8333, 0.2537], ["H", 0.5, 0.3333, 0.2537], ["H", 0.6667, 0.6667, 0.2537], ["H", 0.8333, 0.0, 0.2537], ["H", 0.6667, 0.1667, 0.2537], ["H", 0.8333, 0.5, 0.2537], ["H", 0.0, 0.8333, 0.2537], ["H", 0.0, 0.3333, 0.2537], ["O", 0.3213, 0.2803, 0.8733], ["Pr", 0.762, 0.6844, 0.6518], ["O", 0.9569, 0.6331, 0.8018], ["O", 0.4391, 0.6727, 0.8435], ["O", 0.5235, 0.5143, 0.6257], ["O", 0.6813, 0.5103, 0.8742], ["Pr", 0.3604, 0.8301, 0.8581], ["Pr", 0.1541, 0.533, 0.6555], ["O", 0.8333, 0.174, 0.6269], ["O", 0.9995, 0.9819, 0.9656], ["O", 0.6581, 0.3455, 0.6246], ["O", 0.398, 0.183, 0.7819], ["O", 0.9801, 0.4997, 0.6256], ["O", 0.1178, 0.0016, 0.9116], ["O", 0.3439, 0.414, 0.8016], ["O", 0.9653, 0.6501, 0.9118], ["O", 0.5964, 0.82, 0.7542], ["Pr", 0.1337, 0.0277, 0.8597], ["O", 0.5851, 0.4402, 0.7512], ["Pr", 0.8049, 0.5856, 0.7249], ["O", 0.1581, 0.3211, 0.9635], ["Pr", 0.8249, 0.1621, 0.8589], ["O", 0.0503, 0.175, 0.8436], ["O", 0.9749, 0.97, 0.6275], ["O", 0.7303, 0.4898, 0.6801], ["O", 0.5987, 0.0507, 0.8385], ["O", 0.6923, 0.8436, 0.9671], ["Pr", 0.6792, 0.5241, 0.9295], ["O", 0.7823, 0.3219, 0.8852], ["O", 0.5058, 0.5034, 0.9635], ["O", 0.9132, 0.8023, 0.6926], ["Zr", 0.4866, 0.0736, 0.804], ["Pr", 0.3363, 0.0127, 0.9355], ["O", 0.9569, 0.2403, 0.7708], ["O", 0.5085, 0.2461, 0.9161], ["Zr", 0.5303, 0.412, 0.7929], ["O", 0.8498, 0.9591, 0.792], ["Pr", 0.928, 0.097, 0.6644], ["O", 0.6305, 0.3238, 0.8157], ["O", 0.6729, 0.0195, 0.6753], ["O", 0.6534, 0.6296, 0.8054], ["Pr", 0.4478, 0.6794, 0.7161], ["Pr", 0.7157, 0.2216, 0.9329], ["O", 0.3205, 0.4315, 0.7031], ["Pr", 0.5331, 0.2641, 0.867], ["Pr", 0.6588, 0.6979, 0.8657], ["O", 0.1592, 0.6146, 0.8722], ["Pr", 0.381, 0.2089, 0.7301], ["O", 0.8387, 0.6706, 0.9658], ["O", 0.3281, 0.182, 0.9648], ["O", 0.986, 0.4817, 0.9633], ["O", 0.4656, 0.1928, 0.6833], ["Pr", 0.3307, 0.3506, 0.9282], ["O", 0.1489, 0.0959, 0.6853], ["O", 0.4866, 0.5809, 0.906], ["Pr", 0.2177, 0.4251, 0.8589], ["O", 0.3394, 0.6734, 0.962], ["Zr", 0.8958, 0.7894, 0.8027], ["O", 0.0993, 0.9543, 0.8062], ["O", 0.84, 0.1628, 0.9658], ["Zr", 0.7719, 0.0219, 0.7604], ["Zr", 0.9698, 0.8152, 0.9348], ["O", 0.757, 0.0459, 0.9051], ["O", 0.6722, 0.8334, 0.6247], ["O", 0.1774, 0.3455, 0.6291], ["O", 0.6546, 0.1193, 0.7754], ["O", 0.9449, 0.7999, 0.7542], ["O", 0.9596, 0.5136, 0.7439], ["Pr", 0.8583, 0.3771, 0.7893], ["O", 0.3228, 0.1547, 0.6273], ["O", 0.1214, 0.3562, 0.9057], ["O", 0.1544, 0.8163, 0.6271], ["O", 0.3814, 0.8571, 0.9065], ["O", 0.5214, 0.0113, 0.9625], ["Pr", 0.7118, 0.2618, 0.6632], ["O", 0.9815, 0.3311, 0.6838], ["Pr", 0.3852, 0.3451, 0.6598], ["Zr", 0.0335, 0.9645, 0.7217], ["O", 0.3605, 0.8546, 0.7977], ["O", 0.3452, 0.7643, 0.6807], ["O", 0.353, 0.6755, 0.6255], ["O", 0.494, 0.9921, 0.6276], ["O", 0.2196, 0.9439, 0.7271], ["Pr", 0.0915, 0.3587, 0.7294], ["O", 0.8861, 0.0441, 0.7234], ["O", 0.2649, 0.601, 0.7537], ["O", 0.1604, 0.1734, 0.7439], ["O", 0.9001, 0.7909, 0.8473], ["Pr", 0.1465, 0.5885, 0.9275], ["O", 0.349, 0.0431, 0.8435], ["O", 0.7903, 0.7833, 0.9133], ["O", 0.1491, 0.8217, 0.9623], ["Pr", 0.1211, 0.1729, 0.7934], ["Pr", 0.9745, 0.1273, 0.9324], ["Pr", 0.4453, 0.679, 0.7927], ["O", 0.6727, 0.3537, 0.9655], ["Pr", 0.5552, 0.8052, 0.9306], ["O", 0.9593, 0.3833, 0.8331], ["Zr", 0.5295, 0.847, 0.6535], ["Pr", 0.2653, 0.972, 0.6647], ["O", 0.5891, 0.71, 0.6762], ["Pr", 0.1505, 0.7527, 0.7641], ["Pr", 0.922, 0.5566, 0.8607]]}, "definitions": "The barrier for holes is the channel's valence edge less the insulator's, and that for electrons is the insulator's conduction edge less the channel's. By our own rule, the glass's valence edge passes over one filled level for every 20 anions, which in oxides usually puts it 0.2 to 0.7 eV under the highest, and with nitrogen can put it further. Its conduction edge passes over up to as many empty levels that are spread over fewer than ten atoms.", "notes_on_the_results": {"caveats": ["Half or more of this design's stacks partly crystallised, so its mean barriers aren't those of a wholly amorphous insulator."]}, "run_times": ["r²SCAN and HSE06 on the channel's crystal in our DFT code (8 atoms): 8 s on 16 vCPUs (Intel Xeon).", "melt, quench and vibrations of the glass with PET-MAD, 6 runs (91 atoms): 1,418 to 2,698 s each on 4 vCPUs (AMD EPYC).", "r²SCAN relaxation of the glass in our DFT code, 6 runs (91 atoms): 192 to 502 s each on 16 vCPUs (AMD EPYC, Intel Xeon).", "levels of the glass in our DFT code, once with HSE06 and twice with dielectric-dependent PBE0, 6 runs (91 atoms): 203 to 387 s each on 16 vCPUs (AMD EPYC, Intel Xeon).", "melt and quench of the insulator on the channel with PET-MAD, 10 runs (271 atoms): 1,052 to 3,157 s each on 16 vCPUs (AMD EPYC).", "r²SCAN relaxation of the stack in our DFT code, 10 runs (367 atoms): 281 to 550 s each on 16 vCPUs (AMD EPYC, Intel Xeon)."]}